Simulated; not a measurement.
{"case": "C in place of Ge at the interface of GaAs on Ge(110)", "method": "The results below are calculated by density functional theory, and not measured. Each follows the name of its functional. The learned potential PET-MAD relaxed 165 starting structures. From its lowest, r²SCAN in our DFT code (PAW, 500 eV, Gaussian smearing of 0.1 eV) relaxed 6 to 0.02 eV/Å on a shifted 3×2 k-mesh, and gave the listed sites' values on 6×4. The cell keeps the clean superlattice's size. HSE06, also in our DFT code, ran on the whole cell at r²SCAN's structures. Its value is its difference from r²SCAN on 3×2, added to r²SCAN's. Taking that on 2×2 instead moves the energies and shifts that are given by up to 0.01 eV. Band edges are the bulk crystal's in the same functional, placed in the cell by the potential at its atoms. For the lower density, only each region's lowest site, and any undistorted rival of a distorted one, were relaxed again by r²SCAN in a wider cell, with spin where they had it and values on 3×3. The meshes leave a change of under about 0.03 eV between the densities unresolved. A site has spin only where a moment is given. Nothing has spin–orbit coupling.", "check_against_measurements": "Eight partition energies, of B, P and As between Si or Ge and SiGe and of Be and Zn at junctions on GaAs and InP, were compared with values worked out from measured concentrations, after scaling to the measured alloy where that differed. r²SCAN had the preferred side right in all eight and missed them by 0.05 eV (root mean square), and HSE06 by 0.07 eV, against 0.12 eV for guessing no preference. Arsenic was tested only against Ge, and the values on Si are means over two ordered alloys, of which that with 25% Ge gave P no preference. No measurement tested the segregation energies to the interface itself, the shifts, the offsets, any interstitial, any other dopant or host, or any other sort of junction.", "numerical_checks": "In 13 cases at such junctions, r²SCAN single points in VASP came within 0.02 eV of our DFT code's for one segregation energy each and any shift, and a finer k-mesh moved those by up to 0.02 eV. A longer search found no lower site for that energy. In eight more, with Li, Na, Cu, Br, Tl, Pb, Sc and Cd, r²SCAN in VASP came within 0.03 eV.", "limits": "This is one ordered interface at 0 K, with one dopant atom in each cell. It has no steps, dislocations, vacancies, clusters or second phases, which can dominate a real sample, and nothing tests whether so much of the dopant would dissolve.", "interface": "Calculated figures here are r²SCAN's, unless another method is named. The cell is a coherent (110) superlattice of 28 Å of Ge and 28 Å of GaAs, in the diamond and zinc-blende structures, at r²SCAN's lattice constant of Ge (a = 5.676 Å). The GaAs is stretched by 0.2% in the plane. Each interface has as many Ge–Ga as Ge–As bonds, and so is neutral. The atoms and the period were relaxed in r²SCAN from the ideal lattice's sites. No intermixed or stepped interface was tried, and there are no dislocations.", "definitions": "The segregation energy is that of the cell with C on the lowest site found at the interface, less that with it on the lowest found in one side's interior, both in place of Ge. It is negative where the dopant prefers the interface, which reaches from about 4.0 Å under the boundary to 4.0 Å over it. The boundary is the height at which Ge, below, meets GaAs. The energies in sites count from that lowest site at the interface. Every cell is neutral and has one dopant, so in an interior too the dopants form a sheet. Its carriers can pass to the other side, 1 to 2 nm away, so that reference isn't a bulk crystal's at a set Fermi level. The shift is the rise that the dopant gives to the bands of GaAs against those of Ge, from the electrostatic potential at each side's deep atoms, followed along its slope to the boundary. Only one of the cell's two interfaces is doped. An offset is the edge of GaAs less that of Ge. C was also tried as an interstitial, with DFT only where the potential put that near the lowest. Sites that replace different atoms are compared at the chemical potentials that the crystals Ge and GaAs set. It wasn't tried in place of As or Ga, where it may lie lower.", "dopant_density_in_1e14_per_cm2": 1.46, "segregation_energy_eV": {"from the interior of Ge": {"r2SCAN": -0.21, "HSE06": -0.21}}, "band_offset_shift_eV": {"r2SCAN": 0.04, "HSE06": 0.04}, "lowest_site_at_the_interface": {"relaxed_in": "r2SCAN", "place": "the first atomic layer of Ge", "sort": "in place of Ge", "height_over_the_boundary_A": -1.0, "neighbours": "3 Ge at 2.08 to 2.11 Å and 1 Ga at 2.09 Å", "replaces_atom": 79}, "band_offsets_eV": {"r2SCAN": {"clean": {"valence": -0.52, "conduction": 0.06}, "doped": {"valence": -0.48, "conduction": 0.1}}, "HSE06": {"clean": {"valence": -0.56, "conduction": 0.02}, "doped": {"valence": -0.52, "conduction": 0.06}}}, "at_a_lower_density_in_r2SCAN": {"dopant_density_in_1e14_per_cm2": 0.73, "segregation_energy_eV": {"from the interior of Ge": -0.22}, "band_offset_shift_eV": 0.02, "neighbours_at_the_interface": "3 Ge at 2.09 to 2.10 Å and 1 Ga at 2.10 Å"}, "sites": [{"relaxed_in": "r2SCAN", "place": "the interior of Ge", "sort": "in place of Ge", "height_over_the_boundary_A": -15.0, "neighbours": "4 Ge at 2.09 to 2.13 Å", "replaces_atom": 37, "counts_as_the_interface": false, "energy_eV": {"r2SCAN": 0.21, "HSE06": 0.21}}, {"relaxed_in": "r2SCAN", "place": "the fourth atomic layer of Ge", "sort": "in place of Ge", "height_over_the_boundary_A": -7.0, "neighbours": "4 Ge at 2.08 to 2.13 Å", "replaces_atom": 64, "counts_as_the_interface": false, "energy_eV": {"r2SCAN": 0.2}}, {"relaxed_in": "r2SCAN", "place": "the second atomic layer of Ge", "sort": "in place of Ge", "height_over_the_boundary_A": -3.0, "neighbours": "4 Ge at 2.08 to 2.13 Å", "replaces_atom": 73, "counts_as_the_interface": true, "energy_eV": {"r2SCAN": 0.18}, "band_offset_shift_eV": {"r2SCAN": 0.01}}, {"relaxed_in": "r2SCAN", "place": "the second atomic layer of Ge", "sort": "in place of Ge", "height_over_the_boundary_A": -3.0, "neighbours": "4 Ge at 2.09 to 2.13 Å", "replaces_atom": 76, "counts_as_the_interface": true, "energy_eV": {"r2SCAN": 0.24}, "band_offset_shift_eV": {"r2SCAN": 0.02}}, {"relaxed_in": "r2SCAN", "place": "the first atomic layer of Ge", "sort": "in place of Ge", "height_over_the_boundary_A": -1.0, "neighbours": "1 As at 2.08 Å and 3 Ge at 2.09 to 2.13 Å", "replaces_atom": 82, "counts_as_the_interface": true, "energy_eV": {"r2SCAN": 0.5}, "band_offset_shift_eV": {"r2SCAN": -0.03}}, {"relaxed_in": "r2SCAN", "place": "the first atomic layer of Ge", "sort": "in place of Ge", "height_over_the_boundary_A": -1.0, "neighbours": "3 Ge at 2.08 to 2.11 Å and 1 Ga at 2.09 Å", "replaces_atom": 79, "counts_as_the_interface": true, "energy_eV": {"r2SCAN": 0.0, "HSE06": 0.0}, "band_offset_shift_eV": {"r2SCAN": 0.04, "HSE06": 0.04}}], "change_in_an_electrons_potential_energy": {"about": "In r²SCAN, with the dopant on that lowest site: the median over the other atoms in slices of 4 Å, against the deep atoms of Ge.", "height_over_the_boundary_A": [-26, -22, -18, -14, -10, -6, -2, 2, 6, 10, 14, 18, 22, 26], "eV": [0.01, 0.0, 0.0, 0.0, 0.0, 0.0, 0.0, 0.04, 0.03, 0.03, 0.02, 0.02, 0.02, 0.01]}, "structures": {"about": "Cartesian positions in Å, both relaxed in r²SCAN. The doped one has the lowest site at the interface, and began from PET-MAD's relaxed structure. Atoms count from 1.", "cell": [[6.9517, 0.0, 0.0], [0.0, 9.8311, 0.0], [0.0, 0.0, 56.123]], "boundary_z": 27.78, "clean": ["Ge 0.019 -0.013 0.738", "Ge 2.336 3.264 0.738", "Ge 4.653 6.541 0.738", "Ge 4.656 8.997 0.683", "Ge 0.021 2.443 0.683", "Ge 2.338 5.720 0.683", "Ge 1.227 8.964 2.706", "Ge 3.544 2.410 2.706", "Ge 5.861 5.687 2.706", "Ge 3.544 -0.049 2.719", "Ge 5.862 3.228 2.719", "Ge 1.227 6.505 2.719", "Ge 4.695 8.970 4.725", "Ge 0.060 2.416 4.725", "Ge 2.377 5.693 4.725", "Ge 0.061 -0.043 4.710", "Ge 2.378 3.234 4.710", "Ge 4.695 6.511 4.710", "Ge 3.538 -0.044 6.728", "Ge 5.855 3.233 6.728", "Ge 1.221 6.511 6.728", "Ge 1.220 8.970 6.718", "Ge 3.537 2.415 6.718", "Ge 5.854 5.692 6.718", "Ge 0.062 -0.043 8.726", "Ge 2.379 3.234 8.726", "Ge 4.696 6.511 8.726", "Ge 4.695 8.970 8.732", "Ge 0.061 2.416 8.732", "Ge 2.378 5.693 8.733", "Ge 1.219 8.970 10.732", "Ge 3.537 2.416 10.732", "Ge 5.854 5.693 10.732", "Ge 3.538 -0.043 10.737", "Ge 5.855 3.234 10.737", "Ge 1.220 6.511 10.737", "Ge 4.695 8.970 12.743", "Ge 0.060 2.416 12.743", "Ge 2.378 5.693 12.743", "Ge 0.061 -0.044 12.738", "Ge 2.379 3.234 12.738", "Ge 4.696 6.511 12.738", "Ge 3.537 -0.043 14.748", "Ge 5.854 3.234 14.748", "Ge 1.220 6.511 14.748", "Ge 1.219 8.970 14.744", "Ge 3.536 2.416 14.744", "Ge 5.853 5.693 14.744", "Ge 0.061 -0.043 16.750", "Ge 2.378 3.234 16.750", "Ge 4.696 6.511 16.750", "Ge 4.695 8.970 16.755", "Ge 0.060 2.416 16.755", "Ge 2.377 5.693 16.755", "Ge 1.218 8.970 18.755", "Ge 3.536 2.416 18.755", "Ge 5.853 5.693 18.755", "Ge 3.537 -0.043 18.761", "Ge 5.854 3.234 18.761", "Ge 1.219 6.511 18.761", "Ge 4.695 8.970 20.769", "Ge 0.060 2.416 20.769", "Ge 2.377 5.693 20.769", "Ge 0.061 -0.043 20.759", "Ge 2.378 3.234 20.759", "Ge 4.696 6.511 20.759", "Ge 3.536 -0.043 22.777", "Ge 5.853 3.234 22.777", "Ge 1.218 6.511 22.777", "Ge 1.218 8.970 22.762", "Ge 3.535 2.416 22.762", "Ge 5.852 5.694 22.762", "Ge 0.068 -0.048 24.769", "Ge 2.385 3.229 24.769", "Ge 4.702 6.506 24.769", "Ge 4.702 8.964 24.782", "Ge 0.067 2.410 24.782", "Ge 2.384 5.687 24.782", "Ge 1.179 8.997 26.805", "Ge 3.496 2.443 26.805", "Ge 5.813 5.721 26.805", "Ge 3.494 -0.013 26.750", "Ge 5.811 3.264 26.750", "Ge 1.176 6.541 26.750", "As 4.599 9.035 28.805", "As -0.036 2.481 28.805", "As 2.282 5.759 28.805", "Ga -0.019 0.012 28.759", "Ga 2.298 3.289 28.759", "Ga 4.615 6.566 28.759", "Ga 3.405 0.049 30.794", "Ga 5.722 3.326 30.794", "Ga 1.087 6.603 30.794", "As 1.091 9.059 30.805", "As 3.408 2.505 30.805", "As 5.725 5.782 30.805", "Ga -0.062 0.042 32.807", "Ga 2.255 3.319 32.807", "Ga 4.572 6.596 32.807", "As 4.573 9.054 32.792", "As -0.061 2.500 32.792", "As 2.256 5.777 32.792", "As 1.098 9.054 34.805", "As 3.415 2.500 34.805", "As 5.732 5.777 34.805", "Ga 3.414 0.042 34.797", "Ga 5.731 3.319 34.797", "Ga 1.097 6.596 34.797", "As 4.574 9.053 36.799", "As -0.061 2.499 36.799", "As 2.257 5.776 36.800", "Ga -0.061 0.042 36.806", "Ga 2.256 3.319 36.806", "Ga 4.573 6.596 36.806", "Ga 3.414 0.042 38.802", "Ga 5.732 3.319 38.802", "Ga 1.097 6.596 38.802", "As 1.098 9.053 38.806", "As 3.416 2.499 38.806", "As 5.733 5.776 38.806", "Ga -0.061 0.042 40.807", "Ga 2.256 3.319 40.807", "Ga 4.573 6.596 40.807", "As 4.574 9.053 40.804", "As -0.060 2.499 40.804", "As 2.257 5.776 40.804", "As 1.098 9.053 42.808", "As 3.416 2.499 42.808", "As 5.733 5.776 42.808", "Ga 3.415 0.042 42.805", "Ga 5.732 3.319 42.805", "Ga 1.097 6.596 42.805", "As 4.574 9.053 44.806", "As -0.060 2.499 44.806", "As 2.257 5.776 44.806", "Ga -0.061 0.042 44.810", "Ga 2.256 3.319 44.810", "Ga 4.573 6.596 44.810", "Ga 3.414 0.042 46.806", "Ga 5.732 3.319 46.806", "Ga 1.097 6.596 46.806", "As 1.098 9.054 46.812", "As 3.415 2.500 46.812", "As 5.733 5.777 46.812", "Ga -0.062 0.042 48.815", "Ga 2.255 3.319 48.815", "Ga 4.573 6.596 48.815", "As 4.574 9.054 48.806", "As -0.061 2.500 48.806", "As 2.257 5.777 48.806", "As 1.098 9.054 50.819", "As 3.415 2.500 50.820", "As 5.732 5.777 50.820", "Ga 3.414 0.043 50.805", "Ga 5.731 3.320 50.805", "Ga 1.097 6.597 50.805", "As 4.567 9.059 52.807", "As -0.068 2.505 52.807", "As 2.250 5.782 52.807", "Ga -0.071 0.049 52.818", "Ga 2.246 3.326 52.818", "Ga 4.564 6.603 52.818", "Ga 3.457 0.012 54.852", "Ga 5.774 3.289 54.852", "Ga 1.140 6.566 54.852", "As 1.124 9.036 54.806", "As 3.441 2.481 54.806", "As 5.758 5.758 54.806"], "doped": ["Ge 0.021 -0.014 0.755", "Ge 2.338 3.263 0.754", "Ge 4.655 6.540 0.754", "Ge 4.656 8.997 0.700", "Ge 0.022 2.443 0.699", "Ge 2.339 5.720 0.699", "Ge 1.227 8.964 2.731", "Ge 3.545 2.410 2.729", "Ge 5.862 5.687 2.729", "Ge 3.547 -0.050 2.742", "Ge 5.864 3.227 2.741", "Ge 1.230 6.504 2.741", "Ge 4.695 8.970 4.755", "Ge 0.061 2.416 4.754", "Ge 2.378 5.693 4.754", "Ge 0.063 -0.044 4.742", "Ge 2.380 3.233 4.739", "Ge 4.698 6.510 4.739", "Ge 3.540 -0.045 6.765", "Ge 5.857 3.232 6.763", "Ge 1.223 6.509 6.763", "Ge 1.220 8.970 6.758", "Ge 3.537 2.415 6.754", "Ge 5.855 5.692 6.753", "Ge 0.064 -0.045 8.773", "Ge 2.380 3.233 8.766", "Ge 4.698 6.510 8.766", "Ge 4.695 8.970 8.776", "Ge 0.061 2.416 8.774", "Ge 2.378 5.693 8.772", "Ge 1.219 8.970 10.788", "Ge 3.536 2.416 10.779", "Ge 5.854 5.693 10.778", "Ge 3.539 -0.044 10.788", "Ge 5.856 3.233 10.783", "Ge 1.221 6.510 10.782", "Ge 4.694 8.970 12.800", "Ge 0.059 2.416 12.795", "Ge 2.377 5.694 12.792", "Ge 0.063 -0.044 12.805", "Ge 2.379 3.234 12.789", "Ge 4.696 6.510 12.789", "Ge 3.539 -0.043 14.813", "Ge 5.854 3.233 14.804", "Ge 1.220 6.511 14.801", "Ge 1.217 8.972 14.823", "Ge 3.534 2.417 14.800", "Ge 5.853 5.693 14.799", "Ge 0.063 -0.043 16.845", "Ge 2.377 3.234 16.809", "Ge 4.695 6.511 16.806", "Ge 4.693 8.971 16.826", "Ge 0.057 2.417 16.817", "Ge 2.376 5.695 16.809", "Ge 1.217 8.973 18.871", "Ge 3.532 2.415 18.817", "Ge 5.850 5.697 18.815", "Ge 3.541 -0.045 18.842", "Ge 5.850 3.236 18.824", "Ge 1.217 6.514 18.817", "Ge 4.692 8.974 20.863", "Ge 0.054 2.417 20.835", "Ge 2.375 5.696 20.818", "Ge 0.064 -0.037 20.903", "Ge 2.372 3.239 20.818", "Ge 4.696 6.504 20.827", "Ge 3.549 -0.016 22.881", "Ge 5.855 3.195 22.858", "Ge 1.211 6.524 22.815", "Ge 1.214 8.975 22.946", "Ge 3.512 2.453 22.840", "Ge 5.857 5.671 22.826", "Ge 0.153 -0.141 25.107", "Ge 2.340 3.305 24.838", "Ge 4.677 6.517 24.795", "Ge 4.667 8.964 24.913", "Ge 0.079 2.358 24.876", "Ge 2.342 5.789 24.849", "C 1.170 8.991 26.782", "Ge 3.437 2.412 26.814", "Ge 5.817 5.796 26.820", "Ge 3.150 -0.109 26.755", "Ge 5.793 3.284 26.768", "Ge 1.139 6.887 26.751", "As 4.589 9.051 28.684", "As -0.020 2.401 28.740", "As 2.239 5.850 28.739", "Ga 0.113 -0.106 28.431", "Ga 2.252 3.353 28.708", "Ga 4.583 6.592 28.756", "Ga 3.428 0.062 30.701", "Ga 5.726 3.286 30.732", "Ga 1.085 6.615 30.759", "As 1.095 9.063 30.637", "As 3.392 2.530 30.742", "As 5.733 5.757 30.756", "Ga -0.057 0.046 32.675", "Ga 2.257 3.323 32.759", "Ga 4.576 6.586 32.751", "As 4.576 9.053 32.712", "As -0.059 2.499 32.741", "As 2.255 5.780 32.749", "As 1.096 9.059 34.703", "As 3.415 2.499 34.758", "As 5.732 5.779 34.760", "Ga 3.419 0.040 34.727", "Ga 5.730 3.320 34.748", "Ga 1.097 6.601 34.750", "As 4.573 9.055 36.741", "As -0.061 2.501 36.753", "As 2.255 5.780 36.756", "Ga -0.059 0.043 36.725", "Ga 2.256 3.321 36.760", "Ga 4.573 6.597 36.762", "Ga 3.415 0.044 38.751", "Ga 5.732 3.320 38.761", "Ga 1.097 6.599 38.761", "As 1.096 9.058 38.743", "As 3.414 2.502 38.765", "As 5.731 5.779 38.766", "Ga -0.061 0.043 40.757", "Ga 2.256 3.321 40.771", "Ga 4.573 6.598 40.772", "As 4.572 9.057 40.761", "As -0.062 2.502 40.768", "As 2.255 5.780 40.769", "As 1.096 9.057 42.769", "As 3.413 2.503 42.779", "As 5.731 5.779 42.779", "Ga 3.415 0.044 42.771", "Ga 5.732 3.320 42.775", "Ga 1.097 6.598 42.776", "As 4.572 9.056 44.779", "As -0.062 2.502 44.782", "As 2.255 5.780 44.783", "Ga -0.061 0.043 44.781", "Ga 2.256 3.321 44.787", "Ga 4.573 6.598 44.787", "Ga 3.415 0.043 46.787", "Ga 5.732 3.320 46.790", "Ga 1.097 6.598 46.790", "As 1.096 9.056 46.791", "As 3.414 2.502 46.795", "As 5.731 5.779 46.795", "Ga -0.061 0.043 48.803", "Ga 2.256 3.320 48.805", "Ga 4.573 6.597 48.805", "As 4.572 9.056 48.795", "As -0.062 2.502 48.796", "As 2.255 5.779 48.796", "As 1.097 9.055 50.815", "As 3.414 2.501 50.816", "As 5.732 5.778 50.816", "Ga 3.415 0.042 50.801", "Ga 5.732 3.319 50.802", "Ga 1.098 6.597 50.802", "As 4.567 9.060 52.810", "As -0.068 2.505 52.810", "As 2.249 5.783 52.810", "Ga -0.069 0.048 52.821", "Ga 2.248 3.325 52.821", "Ga 4.565 6.602 52.821", "Ga 3.459 0.011 54.862", "Ga 5.776 3.288 54.862", "Ga 1.142 6.565 54.862", "As 1.124 9.036 54.817", "As 3.441 2.482 54.816", "As 5.758 5.759 54.816"]}, "run_times": ["r²SCAN relaxation in our DFT code, 7 runs (168 atoms): 237 to 380 s each on 16 vCPUs (AMD EPYC).", "search of the dopant's sites with the learned potential PET-MAD (168 atoms): 465 s on 16 vCPUs (AMD EPYC).", "r²SCAN single point in our DFT code, 7 runs (168 atoms): 293 to 431 s each on 32 vCPUs (AMD EPYC).", "HSE06 single point in our DFT code, 3 runs (168 atoms): 229 to 440 s each on 60 vCPUs (Intel Xeon).", "r²SCAN single point in our DFT code, 6 runs (168 atoms): 96 to 151 s each on 16 vCPUs (AMD EPYC).", "HSE06 single point in our DFT code, 3 runs (168 atoms): 191 to 272 s each on 32 vCPUs (AMD EPYC).", "r²SCAN relaxation in our DFT code, 3 runs (336 atoms): 391 to 667 s each on 32 vCPUs (AMD EPYC).", "r²SCAN single point in our DFT code, 3 runs (336 atoms): 294 to 840 s each on 60 vCPUs (AMD EPYC, Intel Xeon).", "r²SCAN band edges of a bulk crystal in our DFT code, 4 runs (2 atoms): 4 to 11 s each on 16 vCPUs (AMD EPYC).", "HSE06 band edges of a bulk crystal in our DFT code, 2 runs (2 atoms): 6 to 10 s each on 16 vCPUs (AMD EPYC)."]}